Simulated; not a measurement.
{"formula": "CuInGa", "space_group": "P4_2/mmc", "property": "Bader charges", "method": {"name": "r²SCAN, with Bader's analysis of the density", "program": "our DFT code", "known_error": "In our tests on over 100 crystals, our DFT code's and VASP's mean charges of an element differed by 0.01 e in the median, and by about 0.3 e at most, in perchlorates, where our DFT code's match a calculation with all the electrons."}, "notes": ["A Bader charge is not an oxidation state: in a salt it's usually smaller, and in an alloy it also counts how the atoms share the space.", "Our own script averages the atoms' charges, and gives any maximum of the density on a bond between two like atoms of a non-metal or metalloid to those atoms.", "Electrons between the atoms, as in an electride, count as an atom's unless the density has a maximum there."], "values": {"mean_charges_e": {"Cu": -0.46, "In": 0.34, "Ga": 0.11}, "mean_basin_volumes_Å3": {"Cu": 15.8, "In": 20.8, "Ga": 18.8}}, "structure": {"cell": {"a": 4.246, "c": 6.132}, "sites": [["Cu", "2c", 0, 0.5, 0], ["In", "2e", 0, 0, 0.25], ["Ga", "2f", 0.5, 0.5, 0.25]], "relaxed_in": "r²SCAN", "starting_structure": "a calculated one from the Open Quantum Materials Database"}, "ground_state": {"method": "r²SCAN", "program": "our DFT code", "energy_above_hull_meV_per_atom": 50, "magnetic_order": "none"}, "run_times": {"this_property": ["Our DFT code, r²SCAN single point with Bader charges (6 atoms, 768 k-points): 16 s on 4 vCPUs (Intel Xeon)."]}}